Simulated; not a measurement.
{"title": "Selective deposition: a molecule's loss from a full layer of butanal on bare Pt(111), by heat", "notation": "A star marks what is bound to the surface. Where an atom or a bond is called the face's, it may be the layer's.", "scope": "Only a few sorts of loss were searched, and “the by-product” is whatever leaves the layer. The molecule's going back as it came isn't among them. What a scission leaves on the metal wasn't followed further. No other isomer of what leaves was searched.", "series": [{"series": "Selective deposition: a molecule's loss from a layer of butanal on each surface, by heat", "what_changes": "the surface"}, {"series": "Selective deposition: a molecule's loss from a layer of each inhibitor on bare Pt(111), by heat", "what_changes": "the inhibitor"}], "method": {"slab": "The slab was cut from the bulk crystal, with 4 atomic layers. The lowest 2 are held at the bulk's places. Its pattern was then repeated in a wider cell. It carries a layer of C₄H₇O from butanal, held by C–Pt and O–Pt bonds (butanal → C₄H₇O* + ½ H₂), with 9 in the cell, or 5.4 per nm². Learned potentials proposed that packing, and it's full by our own criterion. For each sort of loss up to three molecules were tried, from the half that the potential finds better held (or the nearest pairs, for a disulfide), and the easiest is given. A weaker one may go sooner, and the last ones later. For this record DFT relaxed all but the 50 held atoms of the slab's 208 (Pt₁₀₀C₃₆H₆₃O₉), in a periodic cell of 13.88 by 13.88 Å at 120° (1.67 nm²) that is 30 Å high.", "dft": "Plane-wave PAW DFT, with a cutoff of 570 eV (around which the plane waves fade out), a 2×2 mesh of k-points shifted from Γ by 0.5 and 0.5 of a step, Gaussian smearing of 0.2 eV and a dipole correction. Each gas is one molecule in a box, at the same cutoff. Structures were converged on r²SCAN+rVV10's own forces, to 0.03 eV/Å unless a doubt says otherwise, by our optimiser, in which a learned potential only chooses the next point. Each energy is then a single point with a search for lower electronic states, magnetic ones included. The values in optB88-vdW, rev-vdW-DF2 and RPBE are such single points on r²SCAN+rVV10's structures, and not those methods' own minima or saddles. RPBE has no dispersion term, so can put a state that dispersion binds, as it does a large adsorbed molecule, far too high.", "search_for_reactions": "The sorts of reaction were chosen by rule, from the molecule's groups and the face's sites. Each was searched with the potential PET-MAD (PET-MAD-S 1.6, learned from r²SCAN without spin), with D3(BJ) added, from many conformers at a few sites of each kind, by climbing from half-made bonds and by driving them. DFT followed the likeliest paths of the likeliest sorts, going by their tops and by how firmly their products are held. A product is its own path's, and a lower one may lie at another site. A saddle has a negative curvature in DFT, and was followed down on both sides. No barrier was searched for between the layer and a path's own start. A lower path, or another reaction altogether, may exist.", "warnings": "The optimiser's points go through the program's interface for dynamics, which can warn of a trajectory's energy whenever the search jumps to an unrelated structure. A real change of electronic state at a given structure shows against its single point, and is then listed as a doubt.", "states": "All of these are r²SCAN+rVV10's, unless a key names another method. An atom's number is its place in the cell, and a bonded neighbour is any atom within about 1.3 times the sum of the covalent radii, which at a saddle can be a mere contact. Energies count from the surface before the step, with any arriving gas far away. An imaginary wavenumber is from DFT's curvature along a direction that the optimiser's model gave, so its size is a lower limit. Where a molecule has no bound empty level, its LUMO is a state of its box. The dipole is the whole cell's, and is positive where its positive end is on top. Lists of vibrations hold the other atoms still, and so can give a smaller imaginary one. Positions are those of the molecule and the atoms that hold it, with the vacuum along +z."}, "known_errors": ["This method's transition states missed our check against measurements: r²SCAN+rVV10 put 18 of 19, mostly of small molecules on silicon and metals, lower against the gas than experiments do, and was off by 0.38 eV on average (76% of their mean size, or 3.7 decades in a rate at 250 °C), and rev-vdW-DF2 by 0.30 eV (59%). A second check judged r²SCAN+rVV10's mean errors by pass marks that we fixed beforehand. Its measurements are mostly of small molecules, and its desorptions mostly of weakly bound ones, near 200 K. The 55 free-energy barriers to desorption from metals were 22% off, mostly too high, which passes, but is no better than guessing one value for all (rev-vdW-DF2 was 30% off, mostly too low, and misses). Without Au and Ag r²SCAN+rVV10's error is 32%, which would miss. The 31 on bare oxides and graphite were 18% off, which passes (rev-vdW-DF2 was 29% off, and misses). The 20 prefactors of desorption were 1.5 decades off, mostly too high, which only just passes, but is no better than guessing one value for all. The 16 free-energy barriers to a first reaction on metals were 26% off, mostly too low, which misses (rev-vdW-DF2 was 26% off, mostly too low, and misses). The 14 free-energy barriers to a layer's decomposition on metals were 51% off, mostly too high, which misses, and is no better than guessing one value for all (rev-vdW-DF2 was 50% off, and misses). The worst was four times too high, in a perfect layer that left its fragments no free site, and 3 more layers gave no value. The 10 chances that a precursor reacts at a collision were 4.2 decades off, too high in 8, which misses, and is no better than guessing one value for all (rev-vdW-DF2 was 4.0 decades off, too high in 8, and misses). About half of those references are our estimates from the dose that saturates a face, whereas the calculation is for its best site. The 12 chances that H₂ or CH₄ reacts at a collision with a metal were 1.6 decades off, too high in 12, which passes (rev-vdW-DF2 was 1.0 decades off, too high in 10, and passes). The 43 full layers' densities were 27% off, which misses. On metals the outcome was right for 42 of 43 molecules that react on heating, and 18 of 27 that leave whole, which misses. Another 5 of its slowest cases hadn't ended. No rate was checked for a precursor of Mo, Ru or Hf, on a native oxide, or for any precursor on a layer.", "Outside the rates, energies are electronic ones, extrapolated to no smearing, with no zero-point, thermal or entropy terms and no spin–orbit coupling. They hold for this slab and coverage, and the slab's size wasn't varied for this case.", "The layer is one small, perfect patch, and its neighbours' rearranging adds noise to every energy. A molecule beside a gap, a step or an earlier loss may go much sooner. One that has made further bonds to the face or to its neighbours, which this layer leaves out, may go much later.", "These are calculated steps on ideal slabs, and no forecast of whether or where a film grows, even where the methods agree. A rule that we built on such steps called 22 of 50 published cases of selective deposition rightly (44%), where always saying “no selectivity” gets 25."], "doubts": ["Some of these results are doubtful; see the notes after them."], "reactions": [{"sort": "loss of a β hydrogen", "equation": "C₄H₇O* → C₄H₆O + H*", "reacting_bonds": {"where_the_path's_search_began": "with that hydrogen brought to a Pt atom bonded to one C and nine Pt, for the third molecule that was tried", "bonds_to_break": ["C115–H124"], "pairs_that_the_search_drew_together": ["H124–Pt91"], "bonds_free_to_break_or_stay": ["C116–Pt91"]}, "outcome": "One saddle was found on the path.", "doubts": ["Some of these results are doubtful; see the notes after them."], "reference": "Its energies count from another form of the surface, 0.11 eV below the prepared one in r²SCAN+rVV10.", "values": [{"quantity": "energy of the highest saddle, from the surface before it", "eV": {"r²SCAN+rVV10": 1.03, "optB88-vdW": 1.14, "rev-vdW-DF2": 1.04, "RPBE": 1.49}, "agreement": "The slab's 3 methods with dispersion agree on the sign, and span 0.11 eV, or 11% of r²SCAN+rVV10's value. RPBE, without dispersion, has the same sign as r²SCAN+rVV10."}, {"quantity": "reaction energy with all the products on the surface, from the surface before it", "eV": {"r²SCAN+rVV10": 0.29, "optB88-vdW": 0.47, "rev-vdW-DF2": 0.38, "RPBE": 0.89}, "agreement": "The slab's 3 methods with dispersion agree on the sign, and span 0.18 eV, or 62% of r²SCAN+rVV10's value. RPBE, without dispersion, has the same sign as r²SCAN+rVV10."}, {"quantity": "reaction energy with the by-product in the gas, from the surface before it", "eV": {"r²SCAN+rVV10": 2.21, "optB88-vdW": 2.08, "rev-vdW-DF2": 1.92, "RPBE": 0.22}, "agreement": "The slab's 3 methods with dispersion agree on the sign, and span 0.29 eV, or 13% of r²SCAN+rVV10's value. RPBE, without dispersion, has the same sign as r²SCAN+rVV10."}, {"quantity": "desorption energy of the by-product, which includes the surface's relaxation afterwards, with no barrier searched for", "eV": {"r²SCAN+rVV10": 1.93, "optB88-vdW": 1.61, "rev-vdW-DF2": 1.54, "RPBE": -0.67}, "agreement": "The slab's 3 methods with dispersion agree on the sign, and span 0.39 eV, or 20% of r²SCAN+rVV10's value. RPBE, without dispersion, has the opposite sign to r²SCAN+rVV10."}], "notes": ["The search met a form of the surface 0.11 eV below the one that it began from, and energies count from the lower. A state that doesn't share that form may be too high by about as much."], "states": [{"state": "the path's start", "is": "a minimum", "energy_eV": 0.0, "lengths_Å": {"C115–H124": 1.1, "H124–Pt91": 2.97, "C116–Pt91": 1.99}}, {"state": "the saddle", "is": "a saddle", "energy_eV": 1.03, "lengths_Å": {"C115–H124": 1.51, "H124–Pt91": 2.89, "C116–Pt91": 1.97}, "imaginary_wavenumber_per_cm": 942, "bonded_neighbours_Å": {"Pt91": "C116 1.97, 9 Pt at 2.71 to 2.97", "C115": "H123 1.10, C116 1.51, C114 1.53, Pt87 2.31", "C116": "O117 1.21, C115 1.51, Pt91 1.97", "H124": "Pt87 1.65"}, "bader_charges_e": {"Pt91": 0.06, "C115": -0.12, "C116": 0.97, "H124": 0.08}, "work_function_eV": 4.14, "dipole_e_Å": 1.56, "other_bonds_since_the_reactants": "Pt87–C115 and Pt87–H124 formed, and Pt86–O153 parted"}, {"state": "the path's end", "is": "a minimum", "energy_eV": 0.29, "lengths_Å": {"C115–H124": 2.48, "H124–Pt91": 3.35, "C116–Pt91": 1.97}, "bonded_neighbours_Å": {"Pt91": "C116 1.97, 9 Pt at 2.70 to 2.96", "C115": "H123 1.10, C116 1.51, C114 1.52, Pt87 2.10", "C116": "O117 1.20, C115 1.51, Pt91 1.97", "H124": "Pt82 1.77, Pt86 1.81, Pt87 1.83"}, "bader_charges_e": {"Pt91": 0.06, "C115": -0.05, "C116": 0.97, "H124": -0.05}, "work_function_eV": 4.19, "dipole_e_Å": 1.52, "other_bonds_since_the_reactants": "Pt82–H124, Pt86–H124, Pt87–C115 and Pt87–H124 formed, and Pt86–O153 parted"}, {"state": "the surface after the step", "is": "a minimum", "lengths_Å": {"H124–Pt91": 3.32}, "bonded_neighbours_Å": {"Pt91": "9 Pt at 2.72 to 2.81", "H124": "Pt87 1.77, Pt82 1.84, Pt86 1.89"}, "bader_charges_e": {"Pt91": -0.06, "H124": -0.06}, "work_function_eV": 4.23, "dipole_e_Å": 1.47, "other_bonds_since_the_reactants": "Pt82–H124, Pt86–H124 and Pt87–H124 formed, and Pt96–O189 parted"}, {"state": "the leaving gas", "is": "a molecule of C₄H₆O", "bonded_neighbours_Å": {"C115": "H123 1.08, C116 1.31, C114 1.51", "C116": "O117 1.16, C115 1.31"}, "bader_charges_e": {"C115": 0.2, "C116": 0.77}, "homo_lumo_gap_eV": {"r²SCAN+rVV10": 3.85}}], "vibrations_at_its_top": {"method": "r²SCAN+rVV10, harmonic, with imaginary wavenumbers written as negative", "moving_atoms": "C4H7OPt", "zero_point_energy_less_the_reactants_eV": -0.17, "wavenumbers_per_cm": [3130, 3109, 3086, 3065, 3022, 3018, 1791, 1693, 1497, 1475, 1466, 1380, 1352, 1309, 1219, 1102, 1069, 1023, 963, 945, 842, 789, 677, 642, 482, 452, 324, 291, 259, 226, 205, 162, 144, 124, 110, 103, 95, 91, -943]}, "positions_Å": {"the saddle": "Pt87 0.14 11.17 12.91; Pt91 1.52 8.78 12.97; C113 0.13 10.44 17.59; C114 -0.55 10.46 16.23; C115 0.45 10.42 15.07; C116 1.13 9.08 14.87; O117 1.36 8.31 15.76; H118 0.86 11.25 17.69; H119 0.64 9.50 17.77; H120 -0.62 10.58 18.38; H121 -1.24 9.62 16.14; H122 -1.15 11.36 16.12; H123 1.21 11.20 15.17; H124 -0.67 10.31 14.06", "the surface after the step": "Pt82 -2.71 11.28 12.86; Pt86 -1.28 8.76 12.80; Pt87 0.16 11.20 12.79; Pt91 1.50 8.79 12.76; H124 -1.23 10.48 13.61"}, "notes_on_the_results": {"doubts": ["By the surface after the step, Pt96–O189 parted too. The energies include that."]}}, {"sort": "C–C scission", "equation": "C₄H₇O* → C₃H₇* + CO*", "reacting_bonds": {"where_the_path's_search_began": "with the C brought to a Pt atom bonded to nine Pt, for the third molecule that was tried", "bonds_to_break": ["C116–C115"], "pairs_that_the_search_drew_together": ["C115–Pt87"]}, "outcome": "One saddle was found on the path.", "doubts": ["Some of these results are doubtful; see the notes after them."], "reference": "Its energies count from another form of the surface, 0.10 eV below the prepared one in r²SCAN+rVV10.", "values": [{"quantity": "energy of the highest saddle, from the surface before it", "eV": {"r²SCAN+rVV10": 1.68, "optB88-vdW": 1.74, "rev-vdW-DF2": 1.69, "RPBE": 2.09}, "agreement": "The slab's 3 methods with dispersion agree on the sign, and span 0.06 eV, or 4% of r²SCAN+rVV10's value. RPBE, without dispersion, has the same sign as r²SCAN+rVV10."}, {"quantity": "reaction energy with all the products on the surface, from the surface before it", "eV": {"r²SCAN+rVV10": -0.08, "optB88-vdW": 0.16, "rev-vdW-DF2": 0.13, "RPBE": 0.65}, "agreement": "The slab's 3 methods with dispersion disagree on the sign, and span 0.24 eV, about a value near zero. RPBE, without dispersion, has the opposite sign to r²SCAN+rVV10."}], "notes": ["The search met a form of the surface 0.10 eV below the one that it began from, and energies count from the lower. A state that doesn't share that form may be too high by about as much."], "states": [{"state": "the saddle", "is": "a saddle", "energy_eV": 1.68, "lengths_Å": {"C116–C115": 2.02, "C115–Pt87": 2.27}, "imaginary_wavenumber_per_cm": 649, "bonded_neighbours_Å": {"Pt87": "H124 1.98, C115 2.27, 9 Pt at 2.73 to 2.92", "C115": "H123 1.09, H124 1.13, C114 1.51, Pt87 2.27", "C116": "O117 1.17, Pt91 1.89"}, "bader_charges_e": {"Pt87": 0.08, "C115": -0.2, "C116": 1.07}, "work_function_eV": 4.1, "dipole_e_Å": 1.6, "other_bonds_since_the_reactants": "Pt87–H124 formed, and Pt88–O141 parted"}, {"state": "the path's end", "is": "a minimum", "energy_eV": -0.08, "lengths_Å": {"C116–C115": 3.25, "C115–Pt87": 2.07}, "bonded_neighbours_Å": {"Pt87": "C115 2.07, 9 Pt at 2.74 to 3.01", "C115": "H124 1.10, H123 1.10, C114 1.51, Pt87 2.07", "C116": "O117 1.15, Pt91 1.82"}, "bader_charges_e": {"Pt87": 0.09, "C115": -0.05, "C116": 1.09}, "work_function_eV": 4.02, "dipole_e_Å": 1.67, "other_bonds_since_the_reactants": "Pt84–O141 formed, and Pt88–O141 parted"}], "notes_on_the_results": {"doubts": ["By the path's end, Pt84–O141 formed too. The energies include that."]}}], "rates": {"about": "Rates are by transition-state theory, from each named method's energies on r²SCAN+rVV10's structures, with a value for each temperature. The spread is the range of the methods' logarithms. rev-vdW-DF2 and optB88-vdW are close kin, so their agreement shows little. Gases are ideal, with their translation, rigid rotation, symmetry number and spin. Calculated vibrations are r²SCAN+rVV10's harmonic ones, of the whole molecule and of the surface's light atoms that it engages. A small imaginary one counts as real, and any under 50 cm⁻¹ is raised to that. Estimated vibrations come from a rule of ours, which turns a gas's rigid motions into soft vibrations and is fitted to calculated ones, so their prefactors are only typical ones. On 919 calculated states, most of them outside that fit, it misses the free energy's thermal part by 12% on average (about 13-fold in a rate at 280 °C), and by far more with bulky ligands, so it's shifted to match a like calculated state where there is one. Every site is taken to cover 0.2 nm², to match the calculated one, to ignore its neighbours and to trap each molecule that strikes it while it's empty. Desorption follows from that by detailed balance. “At once” marks a constant over kT/h, about 10¹³ s⁻¹, where this theory fails and no spread is given. A reaction's rate is how fast an unreacted site is converted for good, if that were its only reaction. A product can fall back until its by-product leaves, or until a further step uses it up, which is assumed to take a second. Only the time that a site spends unreacted is counted, so a rate can exceed that step's. A layer's group that leaves as a molecule counts as lost only once it's in the gas. Tunnelling, other conformers and a weakly bound molecule's free gliding are left out, so the spread isn't the whole error. These are single steps on an ideal face, and not rates of growth.", "celsius": [150, 250, 350, 450], "reactions": [{"equation": "C₄H₇O* → C₄H₆O + H*", "vibrations": "calculated", "over_its_transition_state": {"log10_prefactor_per_second_at_250_C": 12.8, "arrhenius_activation_energy_eV_at_250_C": {"r²SCAN+rVV10": 0.9, "rev-vdW-DF2": 0.91, "optB88-vdW": 1.01}, "log10_rate_constant_per_second": {"r²SCAN+rVV10": [2.1, 4.2, 5.6, 6.6], "rev-vdW-DF2": [2.0, 4.0, 5.5, 6.5], "optB88-vdW": [0.8, 3.1, 4.7, 5.8], "spread": [1.3, 1.1, 0.9, 0.8]}}, "log10_reverse_rate_constant_per_second": {"r²SCAN+rVV10": [4.7, 6.4, 7.6, 8.4], "rev-vdW-DF2": [5.7, 7.2, 8.2, 9.0], "optB88-vdW": [5.6, 7.1, 8.1, 8.9], "spread": [1.0, 0.8, 0.6, 0.6]}, "desorption_of_its_by_product": {"log10_prefactor_per_second_at_250_C": 19.6, "arrhenius_activation_energy_eV_at_250_C": {"r²SCAN+rVV10": 1.82, "rev-vdW-DF2": 1.44, "optB88-vdW": 1.51}, "log10_rate_constant_per_second": {"r²SCAN+rVV10": [-2.1, 2.0, 4.8, 6.9], "rev-vdW-DF2": [2.5, 5.8, 8.0, 9.6], "optB88-vdW": [1.6, 5.1, 7.4, 9.0], "spread": [4.6, 3.8, 3.2, 2.7]}}, "log10_rate_per_site_per_second_if_it_were_the_only_reaction": {"r²SCAN+rVV10": [-4.7, -0.2, 2.8, 5.0], "rev-vdW-DF2": [-1.2, 2.6, 5.0, 6.4], "optB88-vdW": [-3.2, 1.1, 3.8, 5.6], "spread": [3.5, 2.8, 2.2, 1.4]}}, {"equation": "C₄H₇O* → C₃H₇* + CO*", "note": "By r²SCAN+rVV10 at 450 °C its product mostly falls back, so its rate rests on the assumed further step, and would be higher if that is quicker, as when its parts move apart on the metal or one of them desorbs.", "vibrations": "calculated and estimated", "over_its_transition_state": {"log10_prefactor_per_second_at_250_C": 13.4, "log10_rate_constant_per_second": {"r²SCAN+rVV10": [-5.8, -2.1, 0.4, 2.2], "rev-vdW-DF2": [-5.9, -2.2, 0.3, 2.1], "optB88-vdW": [-6.6, -2.7, -0.1, 1.7], "spread": [0.8, 0.6, 0.5, 0.5]}}, "log10_rate_per_site_per_second_if_it_were_the_only_reaction": {"r²SCAN+rVV10": [-5.8, -2.1, 0.3, 1.2], "rev-vdW-DF2": [-5.9, -2.2, -0.4, -0.2], "optB88-vdW": [-6.6, -2.7, -0.6, -0.4], "spread": [0.8, 0.6, 0.9, 1.6]}}]}, "notes_on_the_results": {"doubts": ["The layer is crowded, in that its weakest molecule gains 0.7 eV less than a lone one in r²SCAN+rVV10. Any one molecule's loss can relieve that, so a fast loss may only thin the layer.", "In C₄H₇O* → C₃H₇* + CO* nothing was followed to the gas. Its products lie where the path ended, which may be far above their lowest places. So the molecule may decompose nearly as fast as it crosses that top."]}, "run_times": ["r²SCAN+rVV10 relaxation, with the learned potential PET-MAD choosing the steps, 4 runs (197 to 208 atoms): 979 to 2,237 s each on 16 vCPUs (Intel Xeon).", "a run of the DFT code that needed more memory, 8 runs (208 atoms): 910 to 4,406 s each on 16 vCPUs (AMD EPYC, Intel Xeon).", "r²SCAN+rVV10 single point, with a search for lower electronic states, 7 runs (208 atoms): 1,307 to 3,616 s each on 32 vCPUs (AMD EPYC, Intel Xeon).", "search for the step's paths with the learned potential PET-MAD and D3(BJ), 2 runs (208 atoms): 4,024 to 5,497 s each on 32 vCPUs (AMD EPYC, Intel Xeon).", "r²SCAN+rVV10 search for saddles and their ends in the DFT code, with the learned potential PET-MAD choosing the steps, 2 runs (208 atoms): 3,737 to 5,545 s each on 16 vCPUs (AMD EPYC).", "r²SCAN+rVV10 single point, with a search for lower electronic states, 3 runs (197 to 208 atoms): 3,006 to 5,163 s each on 16 vCPUs (AMD EPYC, Intel Xeon).", "r²SCAN+rVV10 relaxation of a molecule in the DFT code, with the learned potential PET-MAD choosing the steps (11 atoms): 88 s on 8 vCPUs (Intel Xeon).", "r²SCAN+rVV10 single point of a molecule in the DFT code, with a search for lower electronic states (11 atoms): 86 s on 8 vCPUs (Intel Xeon).", "rev-vdW-DF2 single point of a molecule in the DFT code, with a search for lower electronic states (11 atoms): 48 s on 8 vCPUs (Intel Xeon).", "optB88-vdW single point of a molecule in the DFT code, with a search for lower electronic states (11 atoms): 48 s on 8 vCPUs (Intel Xeon).", "RPBE single point of a molecule in the DFT code, with a search for lower electronic states (11 atoms): 27 s on 8 vCPUs (Intel Xeon).", "rev-vdW-DF2 single point, with a search for lower electronic states, 2 runs (208 atoms): 1,289 to 2,085 s each on 16 vCPUs (AMD EPYC, Intel Xeon).", "optB88-vdW single point, with a search for lower electronic states, 2 runs (208 atoms): 1,176 to 1,620 s each on 16 vCPUs (AMD EPYC).", "RPBE single point, with a search for lower electronic states (208 atoms): 774 s on 32 vCPUs (AMD EPYC).", "rev-vdW-DF2 single points on 3 structures in the DFT code, with a search for lower electronic states (208 atoms): 5,156 s on 16 vCPUs (Intel Xeon).", "optB88-vdW single points on 3 structures in the DFT code, with a search for lower electronic states (208 atoms): 5,883 s on 16 vCPUs (AMD EPYC).", "RPBE single points on 3 structures in the DFT code, with a search for lower electronic states (208 atoms): 7,407 s on 16 vCPUs (AMD EPYC).", "RPBE single point, with a search for lower electronic states (208 atoms): 1,171 s on 16 vCPUs (AMD EPYC).", "rev-vdW-DF2 single points on 2 structures in the DFT code, with a search for lower electronic states (208 atoms): 4,001 s on 16 vCPUs (Intel Xeon).", "optB88-vdW single points on 2 structures in the DFT code, with a search for lower electronic states (208 atoms): 3,177 s on 16 vCPUs (AMD EPYC).", "RPBE single points on 2 structures in the DFT code, with a search for lower electronic states (208 atoms): 4,149 s on 16 vCPUs (Intel Xeon).", "r²SCAN+rVV10 force constants by finite differences in the DFT code, 7 runs (197 to 208 atoms): 1,330 to 21,819 s each on 16 vCPUs (AMD EPYC, Intel Xeon).", "r²SCAN+rVV10 force constants by finite differences in the DFT code (11 atoms): 347 s on 8 vCPUs (AMD EPYC)."]}